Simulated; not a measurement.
{"formula": "Hf4Zr5", "space_group": "I4/mmm", "property": "electric field gradients and quadrupole couplings", "method": {"name": "r²SCAN", "program": "dft", "known_error": "In our tests on 74 crystals, 83 quadrupole couplings of various elements lay typically 10% from the measured ones, and within 25% four times in five, though small ones can be far off."}, "notes": ["The gradients are for atoms at rest. Vzz is the tensor's principal value of largest size. A coupling is the size of eQVzz/h, for the isotope's tabulated quadrupole moment Q (Stone, IAEA, INDC(NDS)-0833, 2021). A site's number counts its element's sites in the structure's order.", "Spin–orbit coupling is left out, which can move the gradients at and beside Hf. In our tests it moved some heavy elements' by next to nothing, and Bi's in Bi₂Se₃ by over half."], "caution": "Some of these results are doubtful; see the notes after them.", "values": {"sites": {"Hf": {"Vzz_1e21_V_per_m2": -2.22, "asymmetry": 0.72, "Vzz_axis": "at right angles to c", "isotope": "177Hf", "quadrupole_coupling_size_MHz": 181, "highest_NQR_line_MHz": 36.6}, "Zr1": {"Vzz_1e21_V_per_m2": -2.27, "asymmetry": 0.0, "isotope": "91Zr", "quadrupole_coupling_size_MHz": 9.64, "highest_NQR_line_MHz": 2.89}, "Zr2": {"Vzz_1e21_V_per_m2": 1.1, "asymmetry": 0.78, "isotope": "91Zr", "quadrupole_coupling_size_MHz": 4.69, "highest_NQR_line_MHz": 1.29}}}, "structure": {"cell": {"a": 9.587, "c": 4.5}, "sites": [["Hf", "8h", 0.3331, 0.3331, 0], ["Zr", "2a", 0, 0, 0], ["Zr", "8i", 0.3297, 0, 0]], "relaxed_in": "r²SCAN", "starting_structure": "a calculated one from the Alexandria database"}, "ground_state": {"method": "r²SCAN", "program": "dft", "energy_above_hull_meV_per_atom": 103, "magnetic_order": "none"}, "notes_on_the_results": {"notes": ["At Zr1 and Zr2, a coarser mesh of k-points may change the gradient by up to a quarter, or by 0.04 × 10²¹ V/m² where it is small."]}, "run_times": {"this_property": ["r²SCAN single point with electric field gradients, 2 runs (9 atoms): 14 s (2,187 k-points) and 14 s (1,029 k-points) on 16 vCPUs."]}}